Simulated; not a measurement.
{"formula": "SrAg2PuF8", "space_group": "Pmmm", "property": "magnetic ground state among collinear orders", "method": {"name": "r²SCAN+U (U = 1 eV on Pu)", "program": "dft", "known_error": "Our tests don't give its error for the magnetic order of a compound of Np or Pu, and it can choose the wrong order, or give one to a crystal that really has none."}, "notes": ["The moments are spins alone, and a site's is that within a sphere whose radius is about 0.4 of its atom's shortest bond.", "The values with spin–orbit coupling rest on a further run, with no atom moved and the spins started along c. All the others leave it out. A small change in an actinide's spin doesn't show that the coupling matters little.", "The moments on plutonium are the spins alone, without the orbital moment, which opposes the spin and is usually as large or larger. The real moments on plutonium, and their order, may be quite different, or they may vanish."], "caution": "Some of these results are doubtful; see the notes after them.", "values": {"magnetic_order": "antiferromagnetic", "kind_of_order_is_decided_in_this_method": false, "net_moment_μB_per_formula_unit": 0.0, "site_moments_μB": {"Pu": [3.56, -3.56]}, "with_spin_orbit": {"sizes_of_spin_moments_μB": {"Pu": 3.41}}, "without_it_on_the_same_k_points": {"sizes_of_spin_moments_μB": {"Pu": 3.56}}, "list_of_orders": [{"order": "the ground state's order (spins opposed in all of the Pu–Pu pairs at 3.98 Å, all at 5.80 Å and none at 8.05 Å)", "energy_meV_per_magnetic_atom": -0.6}, {"order": "spins opposed in all of the Pu–Pu pairs at 3.98 Å, none at 5.80 Å and all at 8.05 Å", "energy_meV_per_magnetic_atom": -0.4}, {"order": "spins opposed in all of the Pu–Pu pairs at 3.98 Å, none at 5.80 Å and none at 8.05 Å", "energy_meV_per_magnetic_atom": -0.4}, {"order": "spins opposed in all of the Pu–Pu pairs at 3.98 Å, all at 5.80 Å and all at 8.05 Å", "energy_meV_per_magnetic_atom": -0.3}, {"order": "parallel spins", "energy_meV_per_magnetic_atom": 0}]}, "structure": {"cell": {"a": 3.976, "b": 5.8, "c": 8.046}, "sites": [["Ag", "2q", 0, 0, 0.2327], ["Sr", "1f", 0.5, 0.5, 0], ["Pu", "1h", 0.5, 0.5, 0.5], ["F", "2m", 0, 0.2577, 0], ["F", "2n", 0, 0.2859, 0.5], ["F", "4v", 0.5, 0.2763, 0.2779]], "relaxed_in": "r²SCAN+U (U = 1 eV on Pu)", "starting_structure": "a calculated one from the Alexandria database"}, "ground_state": {"method": "r²SCAN+U", "program": "dft", "energy_above_hull_meV_per_atom": 26}, "notes_on_the_results": {"notes": ["By their coarse meshes of k-points, the list's energies can be several meV off.", "The lowest orders that were compared lie within 1 meV per magnetic atom of each other, so in this method the crystal would order only below about 10 K, if at all, unless other pairs of spins couple more strongly.", "The magnetic order is undecided, since the lowest states are too close to rank with confidence. One of them has a net moment of 4.0 μB per formula unit, and the values are for another. Spins are opposed in all of the Pu–Pu pairs at 3.98 Å. The spins form alternating (110) layers, 3.3 Å apart.", "This is the lowest state found from eight collinear starts. The list's distances and energies, per Pu, are from rougher runs with fewer k-points, on the structure relaxed from parallel spins. With the full k-points, and relaxed only where that promised a gain, this state lies 0.4 meV per Pu below parallel spins. Relaxing this order promised next to no gain, so its structure is the one to which the parallel start relaxed. The gap depends on the order: in r²SCAN+U and on the same k-points, another state, with a net moment of 4.0 μB per formula unit, has a gap that is 0.08 eV narrower. The list leaves out further states, from 0.0 up.", "An order of the f orbitals shifts atoms by up to 0.02 Å, which is averaged out in the structure that is given. Before that averaging, Pu has 8 F (4 at 2.21, 2 at 2.33 and 2 at 2.36 Å).", "The electrons with a U may settle in several states, and this is the lowest that a search found in this cell. The orbitals with a U have less symmetry than the starting structure, and the atoms were free to follow. A run that starts from free atoms' orbitals, with high parallel spins, ends instead in another insulating state. That lies 7 meV per atom above the lowest state that a search of the orbitals finds, with both on a starting guess that a learned potential had relaxed and DFT hadn't."]}}